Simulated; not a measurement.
{"formula": "TiTaB3", "space_group": "Cmcm", "property": "relaxed structure and formation energy", "method": {"name": "r²SCAN", "program": "dft", "known_error": "On alloys and other crystals with few anions or none in our tests, it missed measured formation enthalpies by 0.05 eV per atom and volumes by 1.5% on average. Its competing phases and elements may have used one too. Put on one zero, their energies agreed within 0.13 meV per atom in nine of ten, but about one magnetic run in fifty ended in another state."}, "notes": ["A learned potential took the relaxation's first steps, and DFT finished it. No distortion of lower symmetry was looked for, except any that an order of spins or orbitals brings, so the crystal may be unstable against one.", "The values with spin–orbit coupling rest on a further run, with no atom moved. All the others leave it out.", "The hull is built from a list of measured and predicted phases of these elements, in the same method. Most of those were relaxed by a learned potential and then loosely by DFT, which in a few left the potential's cell as it was.", "In our tests the cohesive energies of 22 transition metals missed by 0.4 eV per atom on average, and a compound carries its elements' errors in proportion.", "The states at the Fermi level are averaged over about 0.1 eV.", "A label such as B1 counts that element's sites, in the structure's order.", "The formation energy is relative to ω-Ti (lower in r²SCAN than its usual form), bcc Ta and α-rhombohedral B.", "Our list of phases has no other structure of this formula, so none was compared."], "structure": {"cell": {"a": 3.259, "b": 19.193, "c": 3.077}, "sites": [["Ti", "4c", 0, 0.0681, 0.25], ["Ta", "4c", 0, 0.7974, 0.25], ["B", "4c", 0, 0.3868, 0.25], ["B", "4c", 0, 0.4774, 0.25], ["B", "4c", 0, 0.6626, 0.25]], "relaxed_in": "r²SCAN", "before_relaxation": {"source": "a calculated one from the Alexandria database", "space_group": "Cmcm", "cell": {"a": 3.269, "b": 19.287, "c": 3.087}, "sites": [["Ti", "4c", 0, 0.068, 0.25], ["Ta", "4c", 0, 0.7975, 0.25], ["B", "4c", 0, 0.3869, 0.25], ["B", "4c", 0, 0.4774, 0.25], ["B", "4c", 0, 0.6622, 0.25]]}}, "values": {"formation_energy_eV_per_atom": -1.007, "energy_above_hull_meV_per_atom": 16, "cohesive_energy_eV_per_atom": 7.25, "band_gap_eV": 0.0, "states_at_fermi_level_per_eV_per_atom": 0.15, "unenhanced_sommerfeld_coefficient_mJ_per_K2_per_mol_of_atoms": 0.34, "density_g_per_cm3": 9.02, "volume_Å3_per_atom": 9.62, "magnetic_order": "none", "formation_energy_with_spin_orbit_eV_per_atom": -1.008, "band_gap_with_spin_orbit_eV": 0.0, "states_at_fermi_level_with_spin_orbit_per_eV_per_atom": 0.14, "dimensions_of_bonding": 3, "is_polar": false, "nearest_neighbours_Å": {"B–B": 1.74, "Ta–B": 2.37, "Ti–B": 2.38}, "neighbours": {"Ti": "12 B (2 at 2.38, 8 at 2.40 and 2 at 2.44 Å), 2 Ta at 3.01 Å and 6 Ti (2 at 3.03, 2 at 3.08 and 2 at 3.26 Å)", "Ta": "7 B (6 at 2.37 and 1 at 2.59 Å), 8 Ta (4 at 2.89, 2 at 3.08 and 2 at 3.26 Å) and 2 Ti at 3.01 Å", "B1": "3 B (1 at 1.74 and 2 at 1.81 Å), 2 Ta at 2.37 Å and 4 Ti at 2.40 Å", "B2": "3 B (1 at 1.74 and 2 at 1.77 Å) and 6 Ti (2 at 2.38 and 4 at 2.40 Å)", "B3": "2 B at 1.81 Å (117° apart), 5 Ta (4 at 2.37 and 1 at 2.59 Å) and 2 Ti at 2.44 Å"}, "lowest_mixture_of_other_formulas": [{"formula": "TiB2", "space_group": "P6/mmm", "share_of_atoms": 0.6, "formation_energy_eV_per_atom": -1.115, "structure_is_from": "the Materials Project"}, {"formula": "TaB", "space_group": "Cmcm", "share_of_atoms": 0.4, "formation_energy_eV_per_atom": -0.884, "structure_is_from": "the Materials Project"}], "energy_above_that_mixture_meV_per_atom": 16}, "notes_on_the_results": {"notes": ["The relaxed crystal is itself among the listed phases, one from Alexandria.", "No lower state came from starting with parallel spins.", "Its electrons could fill whole bands, but these overlap the next by at least 1.74 eV."]}, "run_times": {"relaxation_and_ground_state": ["The learned potential PET-MAD, first guess at the structure, which DFT may not use (10 atoms): 13 s on 4 vCPUs (AMD EPYC).", "r²SCAN single point, 5 runs (10 atoms): from 9 s (96 k-points, spin-polarised) to 19 s (900 k-points) on 4 vCPUs (AMD EPYC), summing to 66 s.", "r²SCAN relaxation, 2 runs (10 atoms): 10 s (384 k-points, 7 steps) and 17 s (900 k-points, 4 steps) on 16 vCPUs (AMD EPYC).", "r²SCAN single point with band energies (10 atoms, 528 k-points, bands at 387 k-points): 11 s on 16 vCPUs (AMD EPYC).", "r²SCAN single point with density of states (10 atoms, 196 k-points, 1,568-point k-mesh for the density of states): 8 s on 16 vCPUs (AMD EPYC).", "r²SCAN+SOC single point with density of states (10 atoms, 196 k-points, 1,568-point k-mesh for the density of states): 26 s on 16 vCPUs (AMD EPYC).", "Together these used 24 vCPU-minutes."]}}